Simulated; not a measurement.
{"series": "K through openings in monolayer 1H-WSe₂", "what_changes": "the opening", "about": "These values are gathered from the members' own records, and the series may have further members that aren't given here. A pair of members is compared in the methods that have both. The methods disagree on it if two put it in opposite orders, each by more than any stated margin, and it's otherwise too close to tell if one is within that margin. Signs are counted likewise. A percentage is null where the mean size is within the margin. Agreement between methods doesn't show that they're right.", "quantities": [{"quantity": "the barrier for one neutral atom to pass through, from where it lands on the upper face (0 where it falls into the opening; a low one can hide a deep trap, as it leaves out the energy to get away), in eV", "methods_and_checks": ["Plane-wave PAW DFT in our DFT code, on a neutral, free-standing sheet. r²SCAN+rVV10 (in TaS₂ and NbS₂, rev-vdW-DF2) relaxed the minima and paths, which the learned potential PET-MAD-S 1.6 proposed, and the other functionals are single points at its structures. The barriers are unchecked, as we found no measured one for a metal's passage through a known opening. Against related measurements, mostly on supported sheets or bulk crystals, r²SCAN+rVV10 missed two of our marks. Taking a top under the free atom's energy plus 0.3 eV as passable, it gave 4 of 5 reported outcomes (3 of them inferred with DFT's help), but not the only one that was blocked, Au at bilayer silica. For K on graphene it gave a binding 46% (0.46 eV) stronger, and a height just over 7% lower, than those on graphite, against marks of 25% and 7%. It met our marks on 6 bond lengths in graphene's holes (1.2% off on average; 4 are EXAFS fits of N-doped carbon powders) and on adatoms' sites and magnetism (5 of 6 right, but not Co's site). The search can miss a lower path or minimum. A second one, with other random starts and twice the effort, moved 5 of 58 random cases' barriers by over 0.1 eV: one down by 0.4 eV (53%), and four up by 8 to 14%. Another learned potential led DFT to a barrier over 0.1 eV lower in 2 of 27 (by 4 to 5%), and to such a deeper minimum in 1 of 28 (by 7% of its binding). Cells about twice as large moved 10 barriers by 0.05 eV on average (1.5% of their mean, but 45% of the smallest), and their binding energies by up to 7%, though the cases that depend most on the k-mesh weren't among them. In 4 cases VASP, on the same structures, differed by up to 0.02 eV in the barrier (at most 8%) and up to 0.13 eV in the binding energy (29% of that one)."], "members": [{"member": "O in place of one Se of the upper face", "r²SCAN+rVV10": 8.09, "HSE06+rVV10": 7.81, "rev-vdW-DF2": 7.9, "RPBE": 8.24}, {"member": "no defect", "r²SCAN+rVV10": 8.54, "HSE06+rVV10": 8.39, "rev-vdW-DF2": 8.25, "RPBE": 8.77}, {"member": "one Se vacancy in the upper face", "r²SCAN+rVV10": 8.59, "HSE06+rVV10": 8.48, "rev-vdW-DF2": 8.28, "RPBE": 8.67}, {"member": "one W vacancy", "r²SCAN+rVV10": 2.77, "HSE06+rVV10": 2.49, "rev-vdW-DF2": 2.68, "RPBE": 2.93}, {"member": "two Se vacancies, one in each face and as close as they can be", "note": "The highest hop stays outside the sheet, on one face, so the crossing itself is easier than the barrier. The top is a crossing of two electronic states, and not a smooth saddle. Other functionals would put that crossing elsewhere, so their single points there are probably too low.", "r²SCAN+rVV10": 6.04, "HSE06+rVV10": 5.49, "rev-vdW-DF2": 6.36, "RPBE": 6.64}, {"member": "two neighbouring Se vacancies in the upper face", "r²SCAN+rVV10": 8.06, "HSE06+rVV10": 7.93, "rev-vdW-DF2": 7.83, "RPBE": 8.18}, {"member": "a vacancy of one W and three of its Se neighbours (cut from the upper face)", "r²SCAN+rVV10": 2.54, "HSE06+rVV10": 2.44, "rev-vdW-DF2": 2.39, "RPBE": 2.48}, {"member": "two neighbouring empty Se columns", "r²SCAN+rVV10": 2.15, "HSE06+rVV10": 1.92, "rev-vdW-DF2": 2.38, "RPBE": 2.82}, {"member": "a vacancy of one W and all its six Se neighbours", "note": "In r²SCAN+rVV10 the opening holds the atom 2.3 eV more tightly than the perfect sheet does, so getting away costs more than passing. ", "r²SCAN+rVV10": 0.86, "HSE06+rVV10": 0.75, "rev-vdW-DF2": 0.75, "RPBE": 0.93}], "agreement": {"margin": 0.1, "all methods": {"on_each_member's_sign": {"agree": 9, "disagree": 0}, "on_each_pair's_order": {"agree": 32, "disagree": 1, "too_close_to_tell": 3}}, "HSE06+rVV10 against r²SCAN+rVV10": {"on_each_member's_sign": {"agree": 9, "disagree": 0}, "on_each_pair's_order": {"agree": 33, "disagree": 0, "too_close_to_tell": 3}, "mean_difference": -0.216, "mean_absolute_difference_as_percent_of_the_mean_size": 4.1, "mean_absolute_difference_in_changes_between_members_as_percent_of_their_mean_size": 4.1}, "rev-vdW-DF2 against r²SCAN+rVV10": {"on_each_member's_sign": {"agree": 9, "disagree": 0}, "on_each_pair's_order": {"agree": 33, "disagree": 0, "too_close_to_tell": 3}, "mean_difference": -0.0911, "mean_absolute_difference_as_percent_of_the_mean_size": 4.0, "mean_absolute_difference_in_changes_between_members_as_percent_of_their_mean_size": 6.7}, "RPBE against r²SCAN+rVV10": {"on_each_member's_sign": {"agree": 9, "disagree": 0}, "on_each_pair's_order": {"agree": 33, "disagree": 1, "too_close_to_tell": 2}, "mean_difference": 0.224, "mean_absolute_difference_as_percent_of_the_mean_size": 4.5, "mean_absolute_difference_in_changes_between_members_as_percent_of_their_mean_size": 7.3}}}, {"quantity": "the atom's binding energy in the deepest minimum that was found at the opening with the sheet's atoms in their places, from the free atom (positive where it binds), in eV", "methods_and_checks": ["Plane-wave PAW DFT in our DFT code, on a neutral, free-standing sheet. r²SCAN+rVV10 (in TaS₂ and NbS₂, rev-vdW-DF2) relaxed the minima and paths, which the learned potential PET-MAD-S 1.6 proposed, and the other functionals are single points at its structures. The barriers are unchecked, as we found no measured one for a metal's passage through a known opening. Against related measurements, mostly on supported sheets or bulk crystals, r²SCAN+rVV10 missed two of our marks. Taking a top under the free atom's energy plus 0.3 eV as passable, it gave 4 of 5 reported outcomes (3 of them inferred with DFT's help), but not the only one that was blocked, Au at bilayer silica. For K on graphene it gave a binding 46% (0.46 eV) stronger, and a height just over 7% lower, than those on graphite, against marks of 25% and 7%. It met our marks on 6 bond lengths in graphene's holes (1.2% off on average; 4 are EXAFS fits of N-doped carbon powders) and on adatoms' sites and magnetism (5 of 6 right, but not Co's site). The search can miss a lower path or minimum. A second one, with other random starts and twice the effort, moved 5 of 58 random cases' barriers by over 0.1 eV: one down by 0.4 eV (53%), and four up by 8 to 14%. Another learned potential led DFT to a barrier over 0.1 eV lower in 2 of 27 (by 4 to 5%), and to such a deeper minimum in 1 of 28 (by 7% of its binding). Cells about twice as large moved 10 barriers by 0.05 eV on average (1.5% of their mean, but 45% of the smallest), and their binding energies by up to 7%, though the cases that depend most on the k-mesh weren't among them. In 4 cases VASP, on the same structures, differed by up to 0.02 eV in the barrier (at most 8%) and up to 0.13 eV in the binding energy (29% of that one)."], "members": [{"member": "O in place of one Se of the upper face", "r²SCAN+rVV10": 1.79, "HSE06+rVV10": 1.7, "rev-vdW-DF2": 1.46, "RPBE": 0.93}, {"member": "no defect", "r²SCAN+rVV10": 1.22, "HSE06+rVV10": 1.15, "rev-vdW-DF2": 0.89, "RPBE": 0.46}, {"member": "one Se vacancy in the upper face", "r²SCAN+rVV10": 2.44, "HSE06+rVV10": 2.45, "rev-vdW-DF2": 2.07, "RPBE": 1.66}, {"member": "one W vacancy", "r²SCAN+rVV10": 2.95, "HSE06+rVV10": 3.0, "rev-vdW-DF2": 2.55, "RPBE": 2.18}, {"member": "two Se vacancies, one in each face and as close as they can be", "note": "The top is a crossing of two electronic states, and not a smooth saddle. Other functionals would put that crossing elsewhere, so their single points there are probably too low.", "r²SCAN+rVV10": 2.4, "HSE06+rVV10": 2.41, "rev-vdW-DF2": 2.06, "RPBE": 1.66}, {"member": "two neighbouring Se vacancies in the upper face", "r²SCAN+rVV10": 2.51, "HSE06+rVV10": 2.5, "rev-vdW-DF2": 2.15, "RPBE": 1.75}, {"member": "a vacancy of one W and three of its Se neighbours (cut from the upper face)", "r²SCAN+rVV10": 2.7, "HSE06+rVV10": 2.68, "rev-vdW-DF2": 2.37, "RPBE": 2.01}, {"member": "two neighbouring empty Se columns", "r²SCAN+rVV10": 2.75, "HSE06+rVV10": 2.79, "rev-vdW-DF2": 2.36, "RPBE": 1.96}, {"member": "a vacancy of one W and all its six Se neighbours", "r²SCAN+rVV10": 3.52, "HSE06+rVV10": 3.47, "rev-vdW-DF2": 3.25, "RPBE": 2.86}], "agreement": {"margin": 0.1, "all methods": {"on_each_member's_sign": {"agree": 9, "disagree": 0}, "on_each_pair's_order": {"agree": 32, "disagree": 0, "too_close_to_tell": 4}}, "HSE06+rVV10 against r²SCAN+rVV10": {"on_each_member's_sign": {"agree": 9, "disagree": 0}, "on_each_pair's_order": {"agree": 32, "disagree": 0, "too_close_to_tell": 4}, "mean_difference": -0.0144, "mean_absolute_difference_as_percent_of_the_mean_size": 1.6, "mean_absolute_difference_in_changes_between_members_as_percent_of_their_mean_size": 7.6}, "rev-vdW-DF2 against r²SCAN+rVV10": {"on_each_member's_sign": {"agree": 9, "disagree": 0}, "on_each_pair's_order": {"agree": 32, "disagree": 0, "too_close_to_tell": 4}, "mean_difference": -0.347, "mean_absolute_difference_as_percent_of_the_mean_size": 14.0, "mean_absolute_difference_in_changes_between_members_as_percent_of_their_mean_size": 5.9}, "RPBE against r²SCAN+rVV10": {"on_each_member's_sign": {"agree": 9, "disagree": 0}, "on_each_pair's_order": {"agree": 32, "disagree": 0, "too_close_to_tell": 4}, "mean_difference": -0.757, "mean_absolute_difference_as_percent_of_the_mean_size": 30.6, "mean_absolute_difference_in_changes_between_members_as_percent_of_their_mean_size": 8.7}}}]}